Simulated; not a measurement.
{"series": "Responses to fields and strains: HfO2 with 1 X on cation sites, 1 anion vacancy and 2 uncompensated anion vacancies, in a cell of 32 formula units, stress-free", "what_changes": "the element X", "about": "These values are gathered from the members' own records, and the series may have further members that aren't given here. A pair of members is compared in the methods that have both. The methods disagree on it if two put it in opposite orders, each by more than any stated margin, and it's otherwise too close to tell if one is within that margin. Signs are counted likewise. A percentage is null where the mean size is within the margin. Agreement between methods doesn't show that they're right.", "quantities": [{"quantity": "the polar phase's mean static permittivity", "methods_and_checks": ["DFT, for one domain at 0 K, from structures that the learned potential PET-MAD proposed. Each functional has its own relaxations. Against measurements, the static permittivity of stress-free cells in r²SCAN+rVV10 had errors of −31 to +145% (8 values) in HfO2 and its alloys and −11 to +27% (6 values) in ZrO2 and its alloys."], "agreement": {"margin": 0.2, "all methods": {"on_each_pair's_order": {"agree": 1, "disagree": 0, "too_close_to_tell": 2}}}}, {"quantity": "the polar phase's e33, in C/m²", "methods_and_checks": ["DFT, for one domain at 0 K, from structures that the learned potential PET-MAD proposed. Each functional has its own relaxations. Signs are for an axis along the polarisation, as counted from the fluorite structure. This quantity wasn't checked against measurements in HfO2 or ZrO2."], "agreement": {"margin": 0.015, "all methods": {"on_each_pair's_order": {"agree": 1, "disagree": 0, "too_close_to_tell": 2}}}}, {"quantity": "the polar phase's d33 with its plane clamped, in pm/V", "methods_and_checks": ["DFT, for one domain at 0 K, from structures that the learned potential PET-MAD proposed. Each functional has its own relaxations. Signs are for an axis along the polarisation, as counted from the fluorite structure. This quantity wasn't checked against measurements in HfO2 or ZrO2."], "agreement": {"margin": 0.05, "all methods": {"on_each_pair's_order": {"agree": 2, "disagree": 0, "too_close_to_tell": 1}}}}, {"quantity": "the tetragonal phase's mean static permittivity", "methods_and_checks": ["DFT, for one domain at 0 K, from structures that the learned potential PET-MAD proposed. Each functional has its own relaxations. Against measurements, the static permittivity of stress-free cells in r²SCAN+rVV10 had errors of −31 to +145% (8 values) in HfO2 and its alloys and −11 to +27% (6 values) in ZrO2 and its alloys."]}, {"quantity": "the monoclinic phase's mean static permittivity"}]}